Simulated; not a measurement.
{"material": "amorphous SiO₂/largely crystalline HfO₂ with an oxide layer of 50% Ag and 50% Ge", "family": "dipole layers between amorphous silica and largely crystalline hafnia", "design": {"dopant": "Ag", "codopant": "Ge", "share": 50}, "added_cations_1e14_per_cm2": {"Ag": 3.63, "Ge": 3.63}, "method": "Learned potentials made this structure. NEP89 quenched the two films, and PET-MAD relaxed them, and then, with every mass set to 25 u, melted the middle of the stack at 5000 K, held it at 3200 K for 4.5 ps, cooled it to 1400 K in 9 ps and then to 100 K, and relaxed it. r²SCAN at 500 eV (PAW, Γ point, dipole correction) then relaxed it for up to 12 steps, towards 0.12 eV/Å. Atoms tagged 0 stayed where the potentials put them, and those tagged 2 moved as one body. The undoped stacks' and crystalline oxides' values were calculated beforehand in the DFT code, with the same PAW files. A threshold shift is the vacuum step of a blank, which is the same stack with a layer of HfO₂, less this stack's.", "check_against_measurements": "This method missed its check: for six elements, differences between mean shifts were 0.32 V off, where 0.25 was allowed and predicting no change gives 0.44. That supports a large change's direction, and not its size. The other quantities are unchecked. No measured shift was compared for Ag. No measured shift was compared for Ge.", "limits": "There is no silicon channel, gate metal or fixed charge, and the layer was put at the interface by hand. The potentials have no explicit long-range electrostatics. PET-MAD's energies favour large dipoles more than r²SCAN's do, so it probably exaggerates differences between layers. The slab's free faces can set its gap. The melt's height is fixed by an assumed volume for each oxide, which the added thickness mostly repeats.", "note": "This is one small glass. Its step scatters from glass to glass by 0.6 to 1.2 V, depending on the layer, so only the mean of many is a prediction. A state's shares are as the DFT code divides it among the atoms, and another division would give other shares.", "zero_of_the_shifts": "The blank only adds HfO₂ to HfO₂, which should shift nothing, yet its vacuum step lies 0.26 ± 0.05 V from that of the stack with no layer, for an unknown cause. So the zero of these shifts is unsure by about that much, and those from the blank were mostly more negative than the measured ones.", "threshold_shift_of_all_cells_V": {"mean": -0.768, "standard_error": 0.079, "cells": 123, "mean_from_the_stack_with_no_layer": -0.512}, "r2SCAN": {"vacuum_step_hafnia_less_silica_eV": -0.91, "slab_gap_eV": 2.914, "highest_filled_state_shares": {"Si": 0.0, "O": 0.43, "Hf": 0.04, "Ge": 0.0, "Ag": 0.54}, "lowest_empty_state_shares": {"Si": 0.01, "O": 0.57, "Hf": 0.09, "Ge": 0.17, "Ag": 0.16}, "threshold_shift_V": -0.885, "largest_force_left_eV_per_angstrom": 0.116, "dopants": {"Ag": {"effective_coordination_number": 4.96, "oxygen_bond_angstrom": 2.482, "share_of_its_oxygens_on_Si": 0.27, "share_of_its_oxygens_on_Hf": 0.73}, "Ge": {"effective_coordination_number": 3.96, "oxygen_bond_angstrom": 1.753, "share_of_its_oxygens_on_Si": 0.15, "share_of_its_oxygens_on_Hf": 0.69}}, "Si_O_Si_bridges": 45, "oxygens_on_one_Si": 6, "O_O_bonds": 0}, "structure_from_the_learned_potentials": {"cell_angstrom": [10.5, 10.5, 29.0], "elements": "Si O O Si O O Si O O O O O O O O O O O Si Si O Si O O O O Si Si O O Si O O Si Si O Si O Si Si O O O O Si Si O O O O O O O Si Si O O O Si Si Si O O Si O O O Si O O O Si O O O O Hf O O O O Hf O O O O Hf O O O O O O Hf O Hf O O Hf O O O O Hf Hf Hf Hf Hf O Hf Hf Hf Hf O Hf Hf Hf O Hf O O O O Hf O Hf O O O O O O O O O O Hf O O Hf O Hf O O O O O O O Ge O Ag O Ge O Ag Ge O Ge Ag O Ag", "tags": "001001101000110110010000100110111011001001111000011011011100100101110101111211211112112222121222212212221121211121221122111221112212122211222112111111111111111111", "positions_angstrom": [[9.808, 4.388, 6.152], [6.827, 3.411, 7.945], [9.843, 6.959, 12.225], [0.954, 9.727, 6.599], [6.502, 7.398, 5.603], [4.935, 6.801, 10.02], [2.934, 4.447, 9.273], [2.878, 5.903, 8.508], [8.612, 7.52, 9.926], [0.759, 0.532, 5.613], [5.803, 4.938, 6.155], [9.678, 7.114, 7.607], [6.837, 6.475, 11.599], [6.083, 9.153, 10.404], [9.866, 4.404, 7.766], [3.087, 8.365, 9.414], [9.41, 1.779, 12.093], [4.779, 7.23, 7.44], [6.358, 0.833, 6.587], [8.803, 0.456, 11.363], [8.28, 4.0, 5.757], [10.03, 7.358, 6.044], [0.396, 3.266, 5.659], [7.738, 0.859, 7.486], [6.248, 4.043, 10.528], [0.888, 8.255, 5.918], [6.811, 3.658, 6.349], [10.015, 7.066, 10.643], [2.173, 9.962, 11.286], [4.859, 0.7, 7.303], [0.005, 4.282, 9.19], [2.472, 7.4, 11.952], [8.538, 5.272, 17.548], [3.263, 0.778, 7.737], [5.819, 3.173, 9.223], [2.897, 4.518, 10.914], [3.914, 7.117, 8.783], [10.159, 9.804, 7.621], [5.955, 0.305, 10.692], [6.037, 6.415, 6.798], [4.265, 3.652, 8.764], [0.483, 3.86, 12.161], [5.924, 1.554, 9.618], [1.516, 3.723, 8.979], [5.791, 7.649, 11.108], [0.844, 1.93, 6.464], [7.196, 6.24, 7.957], [6.655, 10.052, 5.606], [10.175, 5.834, 5.477], [2.363, 2.038, 11.643], [0.026, 5.673, 10.001], [2.39, 1.992, 7.027], [0.631, 8.155, 10.227], [3.031, 0.768, 10.927], [7.415, 8.677, 6.0], [9.365, 9.648, 12.051], [9.553, 3.304, 10.049], [3.156, 0.952, 9.337], [9.21, 0.554, 8.133], [8.287, 7.394, 8.375], [9.496, 3.324, 11.662], [6.299, 2.237, 5.742], [8.869, 8.301, 5.356], [2.114, 8.448, 10.724], [10.222, 1.77, 7.664], [8.271, 4.258, 12.187], [7.19, 0.599, 11.676], [6.746, 4.839, 11.883], [7.6, 8.695, 7.642], [9.017, 0.448, 9.741], [2.43, 9.941, 7.267], [2.112, 3.594, 12.006], [6.764, 2.871, 18.871], [3.063, 9.092, 14.11], [5.789, 3.624, 16.446], [6.274, 9.051, 23.633], [9.442, 8.396, 13.611], [4.474, 9.324, 18.719], [2.776, 9.054, 23.635], [6.224, 5.194, 19.835], [4.685, 6.149, 17.874], [8.04, 1.296, 19.444], [3.705, 6.382, 14.581], [4.52, 6.649, 21.63], [8.272, 8.066, 17.085], [1.479, 7.534, 15.982], [4.519, 2.651, 23.207], [9.772, 6.612, 23.592], [1.022, 9.373, 21.822], [2.772, 3.799, 23.644], [2.66, 7.481, 18.629], [6.27, 1.358, 23.578], [4.768, 0.981, 17.312], [2.773, 10.488, 22.101], [1.015, 1.403, 21.622], [6.274, 10.489, 22.105], [4.518, 1.398, 21.621], [9.432, 10.308, 19.951], [9.774, 10.493, 22.108], [9.774, 9.056, 23.639], [9.888, 5.32, 20.035], [4.523, 9.371, 21.816], [8.023, 1.402, 21.625], [4.524, 7.905, 23.211], [1.152, 6.367, 19.538], [8.24, 4.442, 19.27], [1.02, 2.651, 23.212], [5.15, 4.155, 18.358], [6.267, 3.8, 23.634], [9.774, 6.644, 16.883], [8.352, 8.715, 19.077], [7.194, 9.52, 16.121], [8.025, 7.905, 23.212], [2.742, 0.278, 20.016], [6.271, 5.239, 22.11], [2.771, 5.24, 22.117], [4.728, 7.313, 19.511], [2.658, 4.013, 13.455], [1.023, 7.907, 23.216], [9.77, 1.36, 23.582], [5.259, 8.981, 16.042], [4.552, 2.174, 14.626], [9.358, 2.769, 19.246], [9.772, 5.242, 22.118], [8.026, 6.651, 21.629], [4.302, 4.221, 14.545], [1.008, 5.606, 17.609], [3.878, 2.877, 19.061], [8.023, 4.125, 21.824], [8.026, 9.374, 21.819], [6.293, 0.342, 20.059], [2.773, 6.612, 23.588], [7.841, 10.38, 17.945], [2.768, 1.358, 23.572], [1.022, 4.126, 21.83], [6.276, 6.609, 23.582], [4.452, 1.03, 19.534], [10.165, 7.751, 18.747], [4.518, 4.122, 21.819], [8.021, 2.653, 23.211], [9.77, 3.802, 23.644], [2.811, 6.262, 16.858], [2.763, 5.336, 20.047], [1.018, 6.654, 21.634], [4.546, 0.518, 11.509], [2.469, 10.049, 16.61], [6.942, 0.958, 15.553], [5.048, 8.088, 12.51], [5.745, 4.594, 13.138], [1.748, 9.106, 15.285], [0.244, 9.566, 14.62], [1.225, 2.694, 19.668], [9.626, 6.768, 14.93], [5.606, 1.945, 15.994], [3.346, 4.454, 16.336], [0.616, 5.487, 13.925], [3.578, 7.595, 13.327], [7.723, 8.949, 14.352], [4.142, 9.792, 17.092], [5.321, 10.441, 13.704], [6.592, 7.937, 19.493], [1.128, 9.666, 19.0]]}, "structure_after_r2SCAN": {"cell_angstrom": [10.5, 10.5, 29.0], "elements": "Si O O Si O O Si O O O O O O O O O O O Si Si O Si O O O O Si Si O O Si O O Si Si O Si O Si Si O O O O Si Si O O O O O O O Si Si O O O Si Si Si O O Si O O O Si O O O Si O O O O Hf O O O O Hf O O O O Hf O O O O O O Hf O Hf O O Hf O O O O Hf Hf Hf Hf Hf O Hf Hf Hf Hf O Hf Hf Hf O Hf O O O O Hf O Hf O O O O O O O O O O Hf O O Hf O Hf O O O O O O O Ge O Ag O Ge O Ag Ge O Ge Ag O Ag", "tags": "001001101000110110010000100110111011001001111000011011011100100101110101111211211112112222121222212212221121211121221122111221112212122211222112111111111111111111", "positions_angstrom": [[9.808, 4.388, 6.152], [6.827, 3.411, 7.945], [9.941, 7.025, 12.198], [0.954, 9.727, 6.599], [6.502, 7.398, 5.603], [4.942, 6.783, 10.003], [2.939, 4.451, 9.276], [2.878, 5.903, 8.508], [8.653, 7.555, 9.908], [0.759, 0.532, 5.613], [5.803, 4.938, 6.155], [9.678, 7.114, 7.607], [6.926, 6.503, 11.476], [6.129, 9.148, 10.295], [9.866, 4.404, 7.766], [3.138, 8.4, 9.398], [9.379, 1.81, 12.104], [4.779, 7.23, 7.44], [6.358, 0.833, 6.587], [8.82, 0.488, 11.345], [8.28, 4.0, 5.757], [10.03, 7.358, 6.044], [0.396, 3.266, 5.659], [7.738, 0.859, 7.486], [6.288, 4.05, 10.504], [0.888, 8.255, 5.918], [6.811, 3.658, 6.349], [10.058, 7.091, 10.614], [2.14, 10.014, 11.235], [4.859, 0.7, 7.303], [0.023, 4.286, 9.184], [2.517, 7.485, 11.93], [8.895, 5.546, 17.394], [3.263, 0.778, 7.737], [5.824, 3.18, 9.22], [2.913, 4.545, 10.911], [3.914, 7.117, 8.783], [10.159, 9.804, 7.621], [5.98, 0.284, 10.64], [6.037, 6.415, 6.798], [4.265, 3.652, 8.764], [0.543, 3.836, 12.167], [5.936, 1.567, 9.612], [1.531, 3.723, 8.969], [5.855, 7.655, 11.024], [0.844, 1.93, 6.464], [7.196, 6.24, 7.957], [6.655, 10.052, 5.606], [10.175, 5.834, 5.477], [2.484, 2.07, 11.686], [0.033, 5.674, 9.995], [2.39, 1.992, 7.027], [0.682, 8.148, 10.138], [3.066, 0.786, 10.922], [7.415, 8.677, 6.0], [9.47, 9.693, 11.956], [9.606, 3.292, 10.05], [3.162, 0.988, 9.329], [9.21, 0.554, 8.133], [8.287, 7.394, 8.375], [9.55, 3.343, 11.661], [6.299, 2.237, 5.742], [8.869, 8.301, 5.356], [2.132, 8.498, 10.683], [10.222, 1.77, 7.664], [8.343, 4.317, 12.142], [7.202, 0.557, 11.653], [6.831, 4.891, 11.811], [7.6, 8.695, 7.642], [9.008, 0.496, 9.727], [2.43, 9.941, 7.267], [2.173, 3.62, 12.036], [7.181, 3.219, 18.585], [3.251, 9.278, 13.973], [6.133, 3.802, 16.132], [6.692, 9.47, 23.426], [9.634, 8.522, 13.56], [4.839, 9.649, 18.606], [3.194, 9.473, 23.428], [6.602, 5.528, 19.617], [5.09, 6.498, 17.632], [8.436, 1.651, 19.2], [3.829, 6.523, 14.5], [4.938, 7.068, 21.424], [8.621, 8.327, 16.973], [1.744, 7.793, 15.864], [4.937, 3.07, 23.0], [10.19, 7.032, 23.385], [1.44, 9.792, 21.615], [3.19, 4.218, 23.437], [3.034, 7.868, 18.334], [6.688, 1.777, 23.371], [5.052, 1.235, 17.124], [3.191, 10.907, 21.894], [1.433, 1.822, 21.415], [6.692, 10.908, 21.898], [4.936, 1.817, 21.414], [9.824, 10.683, 19.738], [10.192, 10.912, 21.901], [10.192, 9.475, 23.432], [10.286, 5.719, 19.835], [4.941, 9.79, 21.609], [8.441, 1.821, 21.418], [4.942, 8.324, 23.004], [1.541, 6.779, 19.349], [8.614, 4.783, 19.142], [1.438, 3.07, 23.005], [5.558, 4.487, 18.049], [6.685, 4.218, 23.427], [10.131, 6.92, 16.779], [8.728, 9.057, 18.929], [7.422, 9.692, 16.036], [8.443, 8.324, 23.005], [3.143, 0.694, 19.811], [6.689, 5.658, 21.904], [3.189, 5.659, 21.91], [5.093, 7.613, 19.301], [2.728, 4.108, 13.467], [1.441, 8.326, 23.01], [10.188, 1.779, 23.375], [5.456, 9.188, 15.946], [4.7, 2.31, 14.486], [9.753, 3.128, 19.116], [10.19, 5.662, 21.911], [8.444, 7.07, 21.422], [4.458, 4.335, 14.486], [1.384, 5.888, 17.494], [4.326, 3.256, 18.864], [8.441, 4.544, 21.618], [8.445, 9.793, 21.612], [6.711, 0.721, 19.853], [3.191, 7.031, 23.381], [8.199, 10.681, 17.733], [3.186, 1.776, 23.366], [1.44, 4.545, 21.623], [6.694, 7.028, 23.375], [4.864, 1.408, 19.336], [10.558, 8.114, 18.588], [4.936, 4.541, 21.612], [8.439, 3.072, 23.004], [10.188, 4.221, 23.437], [3.169, 6.543, 16.701], [3.249, 5.854, 19.837], [1.436, 7.073, 21.427], [4.572, 0.446, 11.462], [2.716, 10.361, 16.443], [7.164, 1.077, 15.29], [5.161, 8.104, 12.433], [5.835, 4.71, 13.066], [1.953, 9.372, 15.174], [0.427, 9.77, 14.512], [1.643, 3.078, 19.415], [9.916, 6.926, 14.841], [5.88, 2.114, 15.758], [3.767, 4.676, 16.367], [0.862, 5.612, 13.876], [3.671, 7.734, 13.248], [7.907, 9.029, 14.287], [4.364, 10.05, 16.994], [5.549, 10.47, 13.648], [6.957, 8.272, 19.293], [1.467, 10.133, 18.808]]}, "run_times": ["melt and quench of 2 cells with the learned potential PET-MAD, 64 runs (162 atoms): 2,078 to 6,622 s each on 4 vCPUs (AMD EPYC, Intel Xeon).", "r²SCAN relaxation, 127 runs (162 atoms): 109 to 910 s each on 16 vCPUs (AMD EPYC, Intel Xeon).", "HSE06 single point, 3 runs (162 atoms): 580 to 706 s each on 16 vCPUs (AMD EPYC)."]}